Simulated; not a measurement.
{"formula": "KLiPa2Se5", "space_group": "I4/mcm", "property": "magnetic ordering temperature, exchange couplings and magnons", "method": {"name": "r²SCAN+rVV10 fit to collinear orders' energies, with a classical Monte Carlo", "program": "The DFT code and UppASD 6.0.2", "known_error": "Our tests had too few crystals with such spins to give its error."}, "notes": ["These values belong to the calculated collinear order, which may well not be the real one, and another order would have others.", "The couplings are from the energies of collinear orders, with the relaxed crystal held. 10 runs were made, in cells of up to 36 atoms. The k-meshes have 48 to 125 points.", "The Curie–Weiss temperature is much rougher than an ordering temperature, and can have the wrong sign where couplings compete.", "With the same couplings, quantum spins S would have mean-field and Curie–Weiss temperatures (S + 1)/S times as large as these classical ones.", "The remaining notes are on the crystal's structure and ground state.", "Few compounds of Pa have been made, so a missing competing phase is likelier than usual.", "A partly filled 5f shell has several states in r²SCAN, and a calculation can end in one that is up to 0.1 eV per atom above the lowest, with another gap and another ranking of the magnetic orders.", "r²SCAN puts the filled 5f levels of protactinium too high and the empty ones too low, so the real gap may be much wider than r²SCAN's.", "r²SCAN+rVV10 can choose the wrong magnetic order, or give one to a crystal that really has none."], "caution": "Some of these results are doubtful; see the notes after them.", "structure": {"cell": {"a": 7.886, "c": 14.578}, "sites": [["K", "4a", 0, 0, 0.25], ["Li", "4b", 0, 0.5, 0.25], ["Pa", "8h", 0.1566, 0.6566, 0], ["Se", "4c", 0, 0, 0], ["Se", "16l", 0.149, 0.649, 0.3738]], "relaxed_in": "r²SCAN+rVV10", "starting_structure": "a calculated one from the Alexandria database"}, "values": {"curie_temperature_K": null}, "ground_state": {"method": "r²SCAN+rVV10", "program": "dft", "energy_above_hull_meV_per_atom": 0, "magnetic_order": "ferromagnetic", "kind_of_order_is_decided_in_this_method": false}, "notes_on_the_results": {"notes": ["Because of the f moments of Pa, none of the figures below is given as a value.", "They are fitted to E = −Σ J e·e over pairs of unit vectors, so a positive J favours parallel spins. There are 4 couplings, out to 7.6 Å, which take in those of longer bonds. Of the couplings, 1 is too small to tell from none, and taken as none. The fit misses the energies by 2.0 meV per spin, where those energies span 53 meV per spin. So large a misfit could hide weak couplings that matter, so the results are rough. The spins are Pa 1.0 μB, by the orders' net moments. In this method it is a metal, whose couplings can reach much further than these cells show, so the fit is rougher than an insulator's. Spin–orbit coupling is left out, and the functional describes the f moments of Pa badly, so what follows may be far from the truth.", "The chief couplings in meV, each with the first atom's number of such neighbours: Pa–Pa +16.1 (1 at 3.49 Å), +13.0 (4 at 4.21 Å), −4.3 (2 at 5.95 Å).", "All of one atom's couplings add up to: Pa +59.6 meV.", "In the model this order is stable against every small turn, so no spiral, canting or other order lies lower.", "In a classical Monte Carlo (UppASD) it orders at 88 K, against 231 K in mean field. In one direction its order has next to no stiffness, since its layers or chains are hardly coupled or since couplings cancel, and a lone layer or chain of such spins never quite orders. So the Monte Carlo's figure is only an estimate: the temperature at which the order spreads across the finite sample that was simulated, or across one of its layers. Whether and where the real crystal orders would depend on its anisotropy and on quantum fluctuations, which are left out. The Curie–Weiss temperature is +231 K.", "Magnons, by UppASD's linear spin-wave theory without anisotropy: their band is 208 meV wide, and some spins twist almost freely, at least in one direction, so no stiffness is given for the long waves. The higher magnons would be broadened by the electrons' spin flips. The model holds these small moments at a fixed size, so its magnons may be far off.", "The remaining notes are on the crystal's structure and ground state.", "The ground state's moments on protactinium are the spins alone, without the orbital moments that spin–orbit coupling brings. The real moments on protactinium, and their order, may be quite different, or they may vanish.", "The magnetic order is undecided, since the lowest states are too close to rank with confidence."]}, "run_times": {"this_property": ["r²SCAN+rVV10 single point, 10 runs (spin-polarised): from 22 s (18 atoms, 5×5×5 k-mesh) to 1.7 min (36 atoms, 48 k-points) on 16 vCPUs, summing to 9.3 min.", "UppASD, classical Heisenberg Monte Carlo temperature scan with the model's ground state and spin waves (4 spins and 14 couplings per cell, supercells of some thousands of spins): 35 s on 16 vCPUs (AMD EPYC).", "Together these used 2.6 vCPU-hours."]}}